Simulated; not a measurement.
{"material": "LaPd₅ on H-terminated diamond(111)", "family": "contacts to diamond", "design": {"semiconductor": "diamond", "face": "(111)", "contact": "LaPd5", "termination": "H"}, "name": "LaPd₅ on H-terminated diamond(111)", "semiconductor": "diamond", "semiconductor_face": "(111)", "contact": "LaPd5", "contact_structure": "relaxed from COD 1522597", "contact_space_group": "P6/mmm", "spin": "none, so any magnetic order is left out", "terminating_element": "H", "segregated_element": null, "method": "Periodic cells of alternating semiconductor and contact, each with two interfaces and its own orientation of the contact, which takes the strain. The learned potential PET-MAD chose each cell's endings and arrangement. Our DFT code then relaxed all but the semiconductor's middle in r²SCAN (PAW, 480 eV). A barrier joins r²SCAN's Fermi level to the bulk's HSE06 band edges through the electrostatic potential in that middle, with spin–orbit coupling in the valence edge. It and the interface energy are means of the cell's two interfaces. The interface energy is against the bulk semiconductor and the strained contact, whose strain energy is the learned potential's, at the chemical potentials given, which are in the middle of any range that is left free, and against the pure element for any added atoms. That with no reservoir has each cell at the potentials that favour it least, of those that the two crystals allow. A relaxation has settled once its forces are under 0.12 eV/Å and the next step promises under 0.03 eV, or once they are under 0.35 eV/Å and two steps have gained under 0.03 eV.", "check_against_measurements": {"summary": "This method failed its comparison with measurements on such contacts. Against published hole barriers of 38 contacts on bare or terminated diamond, it was 0.62 eV off (root mean square), and 0.31 eV too high on average. The difference between two contacts or terminations was 0.66 eV off, which ties with the 0.67 eV of predicting none. Compounds and interface energies are unchecked. That comparison came before terminated faces were made to keep their order, and a rerun of most of those cases was no better. The calculated gap is 5.30 eV, against a measured 5.47 (as quoted by Baumann and Nemanich, Journal of Applied Physics 83, 2072, 1998). So these values are this method's, and aren't known to be a real contact's.", "properties": {}}, "notes": ["the interface energy includes the added atoms' binding, against their own gas or crystal, so it can be negative", "every interface is clean and at 0 K; the search lets the outer 3 to 4 Å of each crystal mix, which for a reactive metal can take up most or all of the contact, as that may be only 11 Å thick", "the search is short and can miss the lowest arrangement, and the barriers have no image lowering or band bending", "the k-mesh is shifted to leave out the zone's centre, so states at a band's very edge aren't sampled; a negative barrier means that the Fermi level lies in the band, and its size is rough", "VASP supplied the band edges' small steps from the k-mesh to the true extrema, and the spin–orbit shift", "each face has one terminating atom for each of its outer atoms, and the search favoured arrangements that keep that layer on it under the contact"], "electron_barrier_eV": 3.54, "hole_barrier_eV": 1.76, "hse06_band_gap_eV": 5.3, "interface_energy_J_per_m2": -0.38, "interface_energy_with_no_reservoir_J_per_m2": 0.09, "values_are": "means over the cells", "cells_without_a_result": 0, "barrier_standard_error_eV": 0.29, "barrier_standard_error_is": "from these cells' scatter", "chemical_potentials_against_the_elements_eV": {"C": 0.0, "La": -1.82, "Pd": -0.36}, "cells": [{"contact_face": "(10-10)", "contact_strains_percent": [-2.5, -5.8], "area_angstrom2": 22.0, "formula": "C72H8La4Pd16", "electron_barrier_eV": 3.25, "hole_barrier_eV": 2.04, "interface_energy_J_per_m2": -0.17, "k_mesh": [6, 6, 1], "largest_force_eV_per_angstrom": 0.206, "relaxation_settled": true, "thickest_mixed_layer_angstrom": 0.0, "contact_atoms": 20, "contact_atoms_over_3.6_angstrom_from_the_semiconductors": 18, "structure_from_the_learned_potential": {"lattice_angstrom": [[0.0, 4.361, 0.0], [-5.035, 0.0, 0.0], [2.461, -0.03, 38.222]], "species": ["Pd", "Pd", "Pd", "Pd", "La", "Pd", "H", "H", "H", "H", "C", "C", "C", "C", "C", "C", "C", "C", "C", "C", "C", "C", "C", "C", "C", "C", "C", "C", "C", "C", "C", "C", "C", "C", "C", "C", "C", "C", "C", "C", "C", "C", "C", "C", "C", "C", "C", "C", "C", "C", "C", "C", "C", "C", "C", "C", "C", "C", "C", "C", "C", "C", "C", "C", "C", "C", "C", "C", "C", "C", "C", "C", "C", "C", "C", "C", "C", "C", "C", "C", "C", "C", "H", "H", "H", "H", "Pd", "La", "Pd", "Pd", "Pd", "Pd", "La", "Pd", "Pd", "Pd", "Pd", "Pd", "La", "Pd"], "cartesian_positions_angstrom": [[-4.767, 0.754, -15.105], [-3.194, 2.934, -14.652], [-0.672, 2.934, -13.818], [-2.221, 0.752, -13.422], [-4.698, 0.768, -12.098], [-2.551, 2.93, -11.82], [-2.508, 2.901, -9.58], [-0.001, 2.91, -9.559], [-1.271, 0.73, -9.56], [-3.717, 0.725, -9.547], [-2.516, 2.908, -8.452], [-5.033, 2.907, -8.45], [-1.259, 0.727, -8.451], [-3.772, 0.728, -8.441], [-1.257, 3.634, -7.969], [-2.514, 1.457, -7.968], [-3.774, 3.634, -7.97], [0.0, 1.453, -7.973], [-1.256, 3.637, -6.416], [-2.512, 1.453, -6.418], [0.003, 1.453, -6.423], [-3.775, 3.634, -6.42], [0.004, 4.363, -5.906], [-1.253, 2.182, -5.909], [-3.773, 2.18, -5.907], [-2.516, -0.001, -5.904], [-1.255, 2.183, -4.37], [-2.514, 0.002, -4.364], [0.003, -0.002, -4.365], [-3.776, 2.181, -4.364], [-3.774, 0.726, -3.854], [0.0, 2.906, -3.853], [-1.254, 0.73, -3.856], [-2.514, 2.908, -3.857], [-3.777, 0.727, -2.313], [0.0, 2.907, -2.313], [-1.259, 0.727, -2.313], [-2.518, 2.907, -2.313], [-2.518, 1.454, -1.799], [-3.777, 3.634, -1.799], [0.0, 1.454, -1.799], [-1.259, 3.634, -1.799], [-2.518, 1.454, -0.257], [-3.777, 3.634, -0.257], [0.0, 1.454, -0.257], [-1.259, 3.634, -0.257], [-1.259, 2.18, 0.257], [-2.518, 4.361, 0.257], [-3.777, 2.18, 0.257], [0.0, 4.361, 0.257], [-1.259, 2.18, 1.799], [-2.518, 4.361, 1.799], [-3.777, 2.18, 1.799], [0.0, 4.361, 1.799], [0.0, 2.907, 2.313], [-1.259, 0.727, 2.313], [-2.518, 2.907, 2.313], [-3.777, 0.727, 2.313], [-0.004, 2.905, 3.854], [-1.264, 0.727, 3.856], [-2.519, 2.907, 3.853], [-3.78, 0.724, 3.856], [-5.039, 1.452, 4.367], [-3.779, 3.63, 4.369], [-1.261, 3.633, 4.37], [-2.522, 1.455, 4.37], [-3.783, 3.634, 5.911], [-5.041, 1.452, 5.907], [-1.264, 3.637, 5.911], [-2.522, 1.451, 5.91], [-2.524, -0.002, 6.421], [-3.781, 2.179, 6.422], [-1.263, 2.181, 6.422], [-5.04, 0.001, 6.423], [-2.524, -0.003, 7.967], [-3.782, 2.185, 7.973], [-1.268, 2.18, 7.976], [-5.043, 0.0, 7.974], [-3.78, 0.73, 8.443], [-2.524, 2.908, 8.454], [-1.268, 0.726, 8.453], [-0.009, 2.907, 8.45], [-3.734, 0.736, 9.55], [-1.298, 0.74, 9.562], [-0.006, 2.908, 9.559], [-2.522, 2.898, 9.584], [-2.598, 2.905, 11.797], [-4.757, 0.73, 12.063], [-2.276, 0.724, 13.399], [-0.725, 2.905, 13.793], [-3.248, 2.904, 14.626], [-4.821, 0.724, 15.071], [-2.317, 0.726, 16.698], [-0.074, 2.904, 16.654], [-4.86, 0.724, 18.266], [-3.347, 2.904, 18.755], [-0.83, 2.903, 19.439], [-2.342, 0.723, 19.925], [-4.836, 0.726, 21.492], [-2.592, 2.904, 21.538]]}, "structure_relaxed_in_r2scan": {"lattice_angstrom": [[0.0, 4.361, 0.0], [-5.035, 0.0, 0.0], [2.46, -0.027, 38.365]], "species": ["Pd", "Pd", "Pd", "Pd", "La", "Pd", "H", "H", "H", "H", "C", "C", "C", "C", "C", "C", "C", "C", "C", "C", "C", "C", "C", "C", "C", "C", "C", "C", "C", "C", "C", "C", "C", "C", "C", "C", "C", "C", "C", "C", "C", "C", "C", "C", "C", "C", "C", "C", "C", "C", "C", "C", "C", "C", "C", "C", "C", "C", "C", "C", "C", "C", "C", "C", "C", "C", "C", "C", "C", "C", "C", "C", "C", "C", "C", "C", "C", "C", "C", "C", "C", "C", "H", "H", "H", "H", "Pd", "La", "Pd", "Pd", "Pd", "Pd", "La", "Pd", "Pd", "Pd", "Pd", "Pd", "La", "Pd"], "cartesian_positions_angstrom": [[-4.815, 0.756, -15.194], [-3.266, 2.936, -14.708], [-0.746, 2.937, -13.948], [-2.287, 0.755, -13.48], [-4.778, 0.766, -12.214], [-2.569, 2.937, -11.901], [-2.528, 2.903, -9.582], [-0.01, 2.914, -9.564], [-1.293, 0.723, -9.562], [-3.758, 0.723, -9.558], [-2.525, 2.902, -8.46], [-5.042, 2.912, -8.456], [-1.265, 0.724, -8.456], [-3.783, 0.724, -8.451], [-1.269, 3.632, -7.973], [-2.524, 1.451, -7.968], [-3.78, 3.63, -7.972], [-0.007, 1.457, -7.975], [-1.262, 3.635, -6.423], [-2.522, 1.453, -6.419], [-0.004, 1.452, -6.425], [-3.783, 3.633, -6.423], [-0.004, 4.361, -5.907], [-1.262, 2.181, -5.911], [-3.782, 2.18, -5.91], [-2.524, -0.002, -5.912], [-1.261, 2.179, -4.369], [-2.521, 0.002, -4.369], [-0.003, -0.005, -4.364], [-3.779, 2.182, -4.368], [-3.781, 0.728, -3.855], [-0.004, 2.903, -3.852], [-1.261, 0.726, -3.854], [-2.519, 2.909, -3.856], [-3.777, 0.727, -2.313], [0.0, 2.907, -2.313], [-1.259, 0.727, -2.313], [-2.518, 2.907, -2.313], [-2.518, 1.454, -1.799], [-3.777, 3.634, -1.799], [0.0, 1.454, -1.799], [-1.259, 3.634, -1.799], [-2.518, 1.454, -0.257], [-3.777, 3.634, -0.257], [0.0, 1.454, -0.257], [-1.259, 3.634, -0.257], [-1.259, 2.18, 0.257], [-2.518, 4.361, 0.257], [-3.777, 2.18, 0.257], [0.0, 4.361, 0.257], [-1.259, 2.18, 1.799], [-2.518, 4.361, 1.799], [-3.777, 2.18, 1.799], [0.0, 4.361, 1.799], [0.0, 2.907, 2.313], [-1.259, 0.727, 2.313], [-2.518, 2.907, 2.313], [-3.777, 0.727, 2.313], [0.001, 2.909, 3.856], [-1.257, 0.728, 3.853], [-2.516, 2.907, 3.854], [-3.775, 0.725, 3.854], [-5.034, 1.454, 4.368], [-3.774, 3.634, 4.37], [-1.259, 3.636, 4.368], [-2.517, 1.453, 4.369], [-3.778, 3.636, 5.912], [-5.032, 1.456, 5.911], [-1.254, 3.632, 5.909], [-2.515, 1.451, 5.913], [-2.514, -0.005, 6.421], [-3.773, 2.183, 6.422], [-1.257, 2.18, 6.425], [-5.036, 0.002, 6.425], [-2.517, -0.001, 7.97], [-3.772, 2.187, 7.971], [-1.256, 2.176, 7.975], [-5.03, 0.002, 7.975], [-3.772, 0.732, 8.451], [-2.512, 2.908, 8.459], [-1.258, 0.723, 8.458], [0.001, 2.908, 8.457], [-3.743, 0.73, 9.557], [-1.286, 0.723, 9.564], [0.002, 2.905, 9.564], [-2.513, 2.914, 9.583], [-2.593, 2.906, 11.862], [-4.798, 0.726, 12.185], [-2.312, 0.726, 13.442], [-0.773, 2.907, 13.906], [-3.294, 2.908, 14.67], [-4.847, 0.727, 15.154], [-2.319, 0.729, 16.769], [-0.032, 2.908, 16.733], [-4.856, 0.728, 18.359], [-3.316, 2.909, 18.805], [-0.799, 2.909, 19.505], [-2.342, 0.729, 19.954], [-4.849, 0.73, 21.548], [-2.554, 2.909, 21.579]]}}, {"contact_face": "(0001)", "contact_strains_percent": [-5.8, -5.8], "area_angstrom2": 22.0, "formula": "C80H8La4Pd17", "electron_barrier_eV": 3.83, "hole_barrier_eV": 1.47, "interface_energy_J_per_m2": -0.58, "k_mesh": [6, 6, 1], "largest_force_eV_per_angstrom": 0.118, "relaxation_settled": true, "thickest_mixed_layer_angstrom": 0.0, "contact_atoms": 21, "contact_atoms_over_3.6_angstrom_from_the_semiconductors": 21, "structure_from_the_learned_potential": {"lattice_angstrom": [[5.035, 0.0, 0.0], [-2.518, 4.361, 0.0], [-1.521, 0.545, 40.814]], "species": ["Pd", "Pd", "Pd", "Pd", "Pd", "La", "H", "H", "H", "H", "C", "C", "C", "C", "C", "C", "C", "C", "C", "C", "C", "C", "C", "C", "C", "C", "C", "C", "C", "C", "C", "C", "C", "C", "C", "C", "C", "C", "C", "C", "C", "C", "C", "C", "C", "C", "C", "C", "C", "C", "C", "C", "C", "C", "C", "C", "C", "C", "C", "C", "C", "C", "C", "C", "C", "C", "C", "C", "C", "C", "C", "C", "C", "C", "C", "C", "C", "C", "C", "C", "C", "C", "C", "C", "C", "C", "C", "C", "C", "C", "H", "H", "H", "H", "La", "Pd", "Pd", "Pd", "Pd", "Pd", "Pd", "Pd", "La", "Pd", "Pd", "Pd", "Pd", "Pd", "La"], "cartesian_positions_angstrom": [[4.381, 0.24, -16.784], [-0.526, 3.074, -16.784], [1.868, 1.546, -16.785], [0.232, 1.62, -14.561], [2.749, 0.165, -14.545], [2.749, 3.072, -14.357], [-1.223, 2.171, -11.611], [1.256, 2.172, -11.615], [-0.016, 0.031, -11.615], [-0.004, 4.355, -11.61], [-1.256, 2.18, -10.504], [1.26, 2.18, -10.507], [-0.001, 4.36, -10.505], [5.036, -0.0, -10.506], [2.519, 2.906, -10.021], [1.259, 0.726, -10.019], [0.002, 2.906, -10.02], [3.777, 0.726, -10.023], [1.254, 0.725, -8.475], [2.513, 2.907, -8.474], [3.776, 0.725, -8.477], [-0.003, 2.908, -8.471], [-0.002, 1.455, -7.963], [-1.263, 3.633, -7.966], [2.514, 1.452, -7.962], [1.256, 3.634, -7.965], [2.519, 1.454, -6.421], [0.001, 1.453, -6.421], [-1.257, 3.634, -6.424], [1.262, 3.634, -6.424], [0.002, 4.361, -5.908], [1.261, 2.18, -5.906], [3.776, 2.181, -5.906], [0.002, -0.002, -5.904], [1.256, 2.182, -4.366], [-2.519, 4.365, -4.367], [3.776, 2.184, -4.366], [-0.002, 4.361, -4.365], [1.257, 0.729, -3.855], [-0.0, 2.908, -3.856], [3.775, 0.729, -3.854], [2.515, 2.91, -3.85], [1.259, 0.727, -2.313], [0.0, 2.907, -2.313], [3.777, 0.727, -2.313], [2.518, 2.907, -2.313], [2.518, 1.454, -1.799], [1.259, 3.634, -1.799], [0.0, 1.454, -1.799], [-1.259, 3.634, -1.799], [2.518, 1.454, -0.257], [1.259, 3.634, -0.257], [0.0, 1.454, -0.257], [-1.259, 3.634, -0.257], [-1.259, 2.18, 0.257], [-2.518, 4.361, 0.257], [1.259, 2.18, 0.257], [0.0, 4.361, 0.257], [-1.259, 2.18, 1.799], [-2.518, 4.361, 1.799], [1.259, 2.18, 1.799], [0.0, 4.361, 1.799], [0.0, 2.907, 2.313], [1.259, 0.727, 2.313], [2.518, 2.907, 2.313], [3.777, 0.727, 2.313], [0.0, 2.911, 3.855], [1.258, 0.727, 3.854], [2.518, 2.904, 3.854], [3.776, 0.729, 3.853], [0.0, 1.455, 4.364], [-1.26, 3.637, 4.368], [2.515, 1.45, 4.367], [1.26, 3.636, 4.365], [-0.001, 1.455, 5.906], [2.514, 1.454, 5.907], [-1.26, 3.636, 5.91], [1.261, 3.639, 5.906], [3.775, 2.18, 6.422], [5.037, 0.003, 6.426], [1.257, 2.184, 6.419], [2.517, 0.002, 6.424], [3.775, 2.179, 7.97], [-0.002, 0.001, 7.973], [1.257, 2.179, 7.969], [2.517, 0.0, 7.974], [2.516, 2.905, 8.448], [-0.003, 2.905, 8.45], [3.776, 0.728, 8.451], [1.257, 0.727, 8.452], [2.534, 2.902, 9.555], [-0.02, 2.882, 9.557], [3.77, 0.75, 9.559], [1.263, 0.731, 9.557], [1.228, 3.612, 12.263], [1.228, 0.706, 12.441], [-1.289, 2.159, 12.456], [2.109, 2.087, 14.679], [-0.536, 3.615, 14.681], [-0.403, 0.783, 14.682], [1.228, 0.707, 16.933], [-1.29, 2.159, 16.934], [1.226, 3.611, 17.249], [-1.287, 3.612, 19.353], [2.49, 1.43, 19.355], [-0.028, 1.432, 19.355], [1.228, 0.71, 21.776], [-1.289, 2.162, 21.777], [1.227, 3.614, 21.465]]}, "structure_relaxed_in_r2scan": {"lattice_angstrom": [[5.035, 0.0, 0.0], [-2.518, 4.361, 0.0], [-1.528, 0.54, 40.817]], "species": ["Pd", "Pd", "Pd", "Pd", "Pd", "La", "H", "H", "H", "H", "C", "C", "C", "C", "C", "C", "C", "C", "C", "C", "C", "C", "C", "C", "C", "C", "C", "C", "C", "C", "C", "C", "C", "C", "C", "C", "C", "C", "C", "C", "C", "C", "C", "C", "C", "C", "C", "C", "C", "C", "C", "C", "C", "C", "C", "C", "C", "C", "C", "C", "C", "C", "C", "C", "C", "C", "C", "C", "C", "C", "C", "C", "C", "C", "C", "C", "C", "C", "C", "C", "C", "C", "C", "C", "C", "C", "C", "C", "C", "C", "H", "H", "H", "H", "La", "Pd", "Pd", "Pd", "Pd", "Pd", "Pd", "Pd", "La", "Pd", "Pd", "Pd", "Pd", "Pd", "La"], "cartesian_positions_angstrom": [[4.41, 0.21, -16.817], [-0.557, 3.077, -16.817], [1.906, 1.608, -16.816], [0.232, 1.616, -14.627], [2.75, 0.162, -14.627], [2.747, 3.066, -14.268], [-1.237, 2.166, -11.614], [1.238, 2.173, -11.622], [-0.002, 0.03, -11.618], [0.0, 4.36, -11.619], [-1.259, 2.181, -10.507], [1.255, 2.18, -10.515], [-0.002, 4.361, -10.512], [5.033, 0.002, -10.511], [2.514, 2.907, -10.03], [1.258, 0.728, -10.026], [-0.001, 2.908, -10.024], [3.773, 0.727, -10.023], [1.258, 0.725, -8.476], [2.518, 2.907, -8.479], [3.776, 0.726, -8.475], [-0.002, 2.906, -8.474], [-0.0, 1.452, -7.964], [-1.26, 3.634, -7.962], [2.517, 1.453, -7.965], [1.259, 3.633, -7.965], [2.518, 1.452, -6.422], [-0.0, 1.453, -6.422], [-1.259, 3.632, -6.42], [1.258, 3.632, -6.422], [-0.0, 4.36, -5.907], [1.259, 2.179, -5.909], [3.776, 2.179, -5.908], [-0.001, -0.001, -5.91], [1.26, 2.18, -4.368], [-2.517, 4.36, -4.369], [3.777, 2.179, -4.368], [0.002, 4.361, -4.365], [1.259, 0.726, -3.854], [0.0, 2.906, -3.856], [3.779, 0.727, -3.853], [2.519, 2.906, -3.853], [1.259, 0.727, -2.313], [0.0, 2.907, -2.313], [3.777, 0.727, -2.313], [2.518, 2.907, -2.313], [2.518, 1.454, -1.799], [1.259, 3.634, -1.799], [0.0, 1.454, -1.799], [-1.259, 3.634, -1.799], [2.518, 1.454, -0.257], [1.259, 3.634, -0.257], [0.0, 1.454, -0.257], [-1.259, 3.634, -0.257], [-1.259, 2.18, 0.257], [-2.518, 4.361, 0.257], [1.259, 2.18, 0.257], [0.0, 4.361, 0.257], [-1.259, 2.18, 1.799], [-2.518, 4.361, 1.799], [1.259, 2.18, 1.799], [0.0, 4.361, 1.799], [0.0, 2.907, 2.313], [1.259, 0.727, 2.313], [2.518, 2.907, 2.313], [3.777, 0.727, 2.313], [-0.0, 2.907, 3.852], [1.26, 0.727, 3.855], [2.517, 2.907, 3.852], [3.775, 0.727, 3.854], [-0.0, 1.454, 4.366], [-1.259, 3.633, 4.367], [2.518, 1.456, 4.367], [1.258, 3.633, 4.365], [0.001, 1.452, 5.909], [2.516, 1.453, 5.908], [-1.26, 3.635, 5.908], [1.259, 3.634, 5.907], [3.775, 2.18, 6.418], [5.034, -0.001, 6.424], [1.259, 2.181, 6.422], [2.518, -0.001, 6.42], [3.776, 2.18, 7.965], [0.001, 0.001, 7.973], [1.26, 2.179, 7.973], [2.517, 0.002, 7.97], [2.519, 2.908, 8.454], [-0.001, 2.907, 8.452], [3.776, 0.728, 8.452], [1.259, 0.726, 8.462], [2.543, 2.892, 9.561], [-0.026, 2.891, 9.558], [3.779, 0.758, 9.559], [1.257, 0.728, 9.568], [1.229, 3.622, 12.15], [1.228, 0.712, 12.507], [-1.29, 2.165, 12.51], [2.085, 2.118, 14.699], [-0.501, 3.611, 14.699], [-0.448, 0.716, 14.698], [1.226, 0.71, 16.919], [-1.291, 2.163, 16.918], [1.227, 3.618, 17.309], [-1.294, 3.614, 19.349], [2.484, 1.433, 19.35], [-0.034, 1.434, 19.349], [1.223, 0.704, 21.78], [-1.295, 2.157, 21.78], [1.222, 3.61, 21.392]]}}], "notes_on_the_results": {"notes": ["the search could add or remove atoms at the chemical potentials given, as if from a reservoir, and the interface energy includes what that gained; had the two crystals been their only source, with pure elements left over, the same cells would give 0.09 J/m², or less if those elements reacted in turn"]}, "run_times": ["structure search with the learned potential PET-MAD, 2 runs (100 to 109 atoms): 999 to 1,091 s each on 16 vCPUs (AMD EPYC).", "r²SCAN relaxation in our DFT code, 2 runs (100 to 109 atoms): 78 to 129 s each on 16 vCPUs (AMD EPYC).", "r²SCAN single point in our DFT code, 2 runs (100 to 109 atoms): 137 to 246 s each on 16 vCPUs (AMD EPYC, Intel Xeon)."]}